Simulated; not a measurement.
{"formula": "CaB2O4", "space_group": "Pccn", "property": "relaxed structure and formation energy", "method": {"name": "r²SCAN", "program": "dft", "known_error": "On oxides and halides in our tests, it missed measured formation enthalpies by 0.07 eV per atom and volumes by 1% on average. Its competing phases and elements may have used any of our builds. Put on one zero, their energies agreed within 0.13 meV per atom in nine of ten, but about one magnetic run in fifty ended in another state."}, "notes": ["A learned potential took the relaxation's first steps, and DFT finished it. No distortion of lower symmetry was looked for, except any that an order of spins or orbitals brings, so the crystal may be unstable against one.", "The hull is built from a list of measured and predicted phases of these elements, in the same method. Most of those were relaxed by a learned potential and then loosely by DFT, which in a few left the potential's cell as it was.", "A label such as B1 counts that element's sites, in the structure's order.", "The formation energy is relative to fcc Ca, α-rhombohedral B and O₂ molecules.", "The gap in r²SCAN is typically 20 to 30% too narrow, by our tests."], "values": {"formation_energy_eV_per_atom": -2.935, "energy_above_hull_meV_per_atom": 0, "cohesive_energy_eV_per_atom": 6.62, "band_gap_eV": 6.69, "gap_is_direct": false, "least_direct_gap_eV": 6.74, "density_g_per_cm3": 2.88, "volume_Å3_per_atom": 10.34, "magnetic_order": "none", "dimensions_of_bonding": 3, "is_polar": false, "nearest_neighbours_Å": {"B–O": 1.36, "Ca–O": 2.3}, "neighbours": {"Ca": "8 O at 2.30 to 2.61 Å", "B1": "3 O (1 at 1.36 and 2 at 1.37 Å)", "B2": "4 O (1 at 1.46, 1 at 1.49 and 2 at 1.50 Å)", "O1 and O3": "2 B at 1.37 to 1.49 Å (122 to 123° apart) and 1 Ca at 2.30 to 2.34 Å", "O2": "1 B at 1.36 Å and 4 Ca at 2.36 to 2.61 Å", "O4": "2 B at 1.50 Å (113° apart) and 2 Ca at 2.46 and 2.55 Å"}, "shortest_distances_of_other_pairs_Å": {"Ca–B": 2.79, "Ca–Ca": 3.36}, "lowest_mixture_of_other_formulas": [{"formula": "Ca2B6O11", "space_group": "P2_1/c", "share_of_atoms": 0.679, "formation_energy_eV_per_atom": -2.857, "structure_is_from": "the Materials Project"}, {"formula": "Ca2B2O5", "space_group": "P2_12_12_1", "share_of_atoms": 0.321, "formation_energy_eV_per_atom": -3.066, "structure_is_from": "the Materials Project"}], "energy_above_that_mixture_meV_per_atom": -10}, "measured": ["Measured at an unlisted temperature: a = 8.380 Å, b = 13.820 Å and c = 5.006 Å (Doklady Akademii Nauk SSSR 195, 345, 1970; COD 9009534). The relaxed volume is 0.1% smaller. In the measured cell, the relaxed fractional coordinates put every atom within 0.13 Å of its measured place. One B atom's 3 nearest O in the measured crystal lie at a mean of 1.43 Å, and in the relaxed one the same atoms lie at a mean of 1.37 Å. Either the calculation or the measurement may be at fault, since published coordinates are often much less sure than the cell.", "Measured: density 2.88 g/cm³ (calciborite).", "Measured: density 2.885 g/cm³ (II, high-pressure form).", "Measured: density 2.89 g/cm³ (calciborite, calculated from X-ray cell).", "Measured on CaB2O4 (Pbcn): formation enthalpy -2027.1 kJ/mol (298 K).", "Measured on CaB2O4 (Pbcn): formation enthalpy -2022.1 kJ/mol (298 K).", "Measured: volume 10.35 Å³/atom (diffraction)."], "structure": {"cell": {"a": 8.361, "b": 13.825, "c": 5.008}, "sites": [["Ca", "8e", 0.1159, 0.1435, 0.1219], ["B", "8e", 0.0363, 0.6374, 0.8739], ["B", "8e", 0.2456, 0.5501, 0.1281], ["O", "8e", 0.1006, 0.6093, 0.1126], ["O", "8e", 0.1054, 0.1861, 0.6297], ["O", "8e", 0.1109, 0.6133, 0.6403], ["O", "8e", 0.2416, 0.0091, 0.8779]], "relaxed_in": "r²SCAN", "before_relaxation": {"source": "a measured one from the Crystallography Open Database", "space_group": "Pccn", "cell": {"a": 8.38, "b": 13.82, "c": 5.006}, "sites": [["Ca", "8e", 0.114, 0.143, 0.123], ["B", "8e", 0.037, 0.639, 0.876], ["B", "8e", 0.242, 0.552, 0.135], ["O", "8e", 0.096, 0.612, 0.135], ["O", "8e", 0.109, 0.185, 0.633], ["O", "8e", 0.115, 0.612, 0.622], ["O", "8e", 0.242, 0.009, 0.886]]}}, "notes_on_the_results": {"notes": ["Through its 8 O, Ca shares faces with 2 Ca, edges with 3 Ca and 3 B, and corners with 2 Ca and 6 B. Through its 3 O, B1 shares edges with 2 Ca, and corners with 2 Ca and 2 B (B–O–B 122 to 123°). Through its 4 O, B2 shares an edge with 1 Ca, and corners with 4 Ca and 4 B (B–O–B 113 to 123°).", "Another structure of this formula, a measured one (COD 1010468) in space group Pbcn, lies 22 meV per atom above the crystal.", "The relaxed crystal is itself among the listed phases, one from the Materials Project, and the Materials Project or the COD lists a sample in its space group.", "No moments survive from a start with parallel spins.", "The band gap is indirect, from a point near k = (0, 0, 0.38) to Γ. The least direct gap lies at Γ. Here k is in the reciprocal axes of the conventional cell."]}, "run_times": {"relaxation_and_ground_state": ["The learned potential PET-MAD, first guess at the structure, which DFT may not use (56 atoms): 16 s on 4 vCPUs (AMD EPYC).", "r²SCAN single point, 2 runs (56 atoms): 14 s (24 k-points, spin-polarised) and 15 s (72 k-points) on 16 vCPUs (AMD EPYC).", "r²SCAN relaxation (56 atoms, 24 k-points, 6 steps): 18 s on 16 vCPUs (AMD EPYC).", "r²SCAN single point with band energies, 2 runs (56 atoms, 24 k-points): 17 s (bands at 19 k-points) and 42 s (bands at 79 k-points) on 16 vCPUs (AMD EPYC).", "Together these used 29 vCPU-minutes."]}}